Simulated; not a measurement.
{"formula": "BaCaSn2O6", "space_group": "Pmn2_1", "property": "Bader charges", "method": {"name": "r²SCAN, with Bader's analysis of the density", "program": "our DFT code", "known_error": "In our tests on over 100 crystals, our DFT code's and VASP's mean charges of an element differed by 0.01 e in the median, and by about 0.3 e at most, in perchlorates, where our DFT code's match a calculation with all the electrons."}, "notes": ["A Bader charge is not an oxidation state: in a salt it's usually smaller, and in an alloy it also counts how the atoms share the space.", "Our own script averages the atoms' charges, and gives any maximum of the density on a bond between two like atoms of a non-metal or metalloid to those atoms.", "The values leave out spin–orbit coupling.", "The remaining notes are on the crystal's structure and ground state.", "The gap of an oxide of Zn, Cd, In or tetravalent Sn in r²SCAN is often half the real one."], "structure": {"cell": {"a": 8.077, "b": 5.786, "c": 5.717}, "sites": [["Ba", "2a", 0, 0.2429, 0], ["Ca", "2a", 0, 0.702, 0.4816], ["Sn", "4b", 0.2489, 0.7552, 0.998], ["O", "2a", 0, 0.2803, 0.5459], ["O", "2a", 0, 0.7591, 0.9039], ["O", "4b", 0.2039, 0.9614, 0.2895], ["O", "4b", 0.2177, 0.4923, 0.2402]], "relaxed_in": "r²SCAN", "starting_structure": "a calculated one from the Open Quantum Materials Database"}, "values": {"mean_charges_e": {"Ba": 1.56, "Ca": 1.62, "Sn": 2.57, "O": -1.39}, "mean_basin_volumes_Å3": {"Ba": 20.7, "Ca": 12.4, "Sn": 9.8, "O": 13.5}}, "ground_state": {"method": "r²SCAN", "program": "our DFT code", "energy_above_hull_meV_per_atom": 46, "magnetic_order": "none"}, "run_times": {"this_property": ["Our DFT code, r²SCAN single point with Bader charges (20 atoms, 150 k-points): 55 s on 4 vCPUs (AMD EPYC)."]}}